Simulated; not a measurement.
{"formula": "GdMnO3", "space_group": "Pnma", "property": "sound speeds, the Debye temperature, and rough estimates of the thermal conductivity", "method": {"name": "Christoffel's equation for sound, starting from the crystal as relaxed in r²SCAN", "program": "dft", "run_in": "r²SCAN", "by_quantity": ["Debye temperature, longitudinal speed of sound, transverse speed of sound: r²SCAN, from the elastic constants"], "in_general": "The elastic constants, from strained cells in the ground state's own method, give the speeds and the Debye temperature. Cahill's model gives the conductivity of a glass, and Slack's formula a rough one for the crystal, with no scattering calculated and the anharmonicity guessed from Poisson's ratio. In our test on 51 measured crystals, with r²SCAN's elastic constants, Slack's was typically off by a factor of 2.6, either way. The ground state's own program gives the stresses. Our own scripts fit the elastic constants to them, and apply the published formulas."}, "values": {"longitudinal_sound_speed_of_a_polycrystal_in_km/s": 5.92, "shear_sound_speed_of_a_polycrystal_in_km/s": 3.13, "Debye_mean_of_the_sound_speeds_in_km/s": 3.48, "highest_sound_speed_in_any_direction_in_km/s": 6.45, "lowest_sound_speed_in_any_direction_in_km/s": 2.46, "acoustic_impedance_of_a_polycrystal_in_MRayl": 44.2, "Debye_temperature_from_the_elastic_constants_in_K": 458, "least_lattice_thermal_conductivity_at_300_K_by_Cahill's_model_in_W/(m_K)": 1.13, "lattice_thermal_conductivity_at_300_K_by_Slack's_formula_in_W/(m_K)": 4.8}, "structure": {"cell": {"a": 5.836, "b": 7.45, "c": 5.329}, "sites": [["Gd", "4c", 0.0788, 0.25, 0.4832], ["Mn", "4a", 0, 0, 0], ["O", "4c", 0.4681, 0.25, 0.6041], ["O", "8d", 0.1772, 0.5505, 0.7065]], "relaxed_in": "r²SCAN", "starting_structure": "a measured one from the Crystallography Open Database"}, "notes_on_the_results": {"notes": ["Sound, from the elastic constants by the DFT code's r²SCAN: in a polycrystal 5.92 km/s lengthwise and 3.13 in shear, from a bulk modulus of 164 GPa, a shear modulus of 73.2 GPa and a density of 7.46 g/cm³. Its acoustic impedance is 44.2 MRayl.", "The three waves' speeds in km/s are 5.04, 3.59 and 3.25 along a; 6.37, 3.59 and 3.34 along b; 5.94, 3.34 and 3.25 along c. Over all directions they range from 2.46 to 6.45.", "Debye temperature: 458 K, from a mean speed of 3.48 km/s, which is over the single crystal's directions and weights the slowest waves most.", "Cahill's model gives 1.13 W/(m K) at 300 K for the conductivity that its lattice would have as a glass, which is roughly the least that it could have.", "Slack's formula gives 4.8 W/(m K) at 300 K, for 20 atoms in the primitive cell and a Grüneisen parameter of 1.81, which is only guessed from Poisson's ratio, 0.31. No scattering of phonons was calculated."]}, "run_times": {"this_calculation": ["r²SCAN relaxation in a fixed cell for the elastic constants, 7 runs (20 atoms, 880 k-points, spin-polarised): from 8.5 min (5 steps) to 18 min (6 steps) on 16 vCPUs (Intel Xeon), summing to 96 min."]}}